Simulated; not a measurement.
{"defect": "a vacancy of O", "passivant": "F", "place": "0.6 Å into the amorphous Al₂O₃ from interface 1, amorphous InGaZnO₄ under amorphous Al₂O₃", "stack": "amorphous Al₂O₃ on amorphous InGaZnO₄", "series": ["the passivants of one O vacancy (at O134, a vacancy of O) in a stack of amorphous Al₂O₃ on amorphous InGaZnO₄, by the passivant", "F at the O vacancy of amorphous Al₂O₃ in a stack of amorphous Al₂O₃ on amorphous InGaZnO₄, by its depth at interface 1, amorphous InGaZnO₄ under amorphous Al₂O₃", "F, at the vacancy that O134 leaves in a stack of amorphous Al₂O₃ on amorphous InGa₃Zn₂O₈, and in stacks made from the same glass, by the channel's share of In among In and Ga"], "model": "The clean cell has 270 atoms and is 11.0 × 11.0 Å in the plane. It repeats 14 Å of amorphous InGaZnO₄ and 11 Å of amorphous Al₂O₃, with no vacuum. The periodic stack has 14 Å of amorphous InGaZnO₄ and 11 Å of amorphous Al₂O₃, with two abrupt interfaces and no hydrogen. Both glasses were melted and quenched together, with walls to keep their cations from mixing, on the learned potential NEP89, and then annealed on the learned potential PET-MAD, while a restraint kept the layers from polarising along the normal. This one was chosen from 8 that r²SCAN relaxed, by their energies, gaps, built-in fields and odd coordinations. r²SCAN aged it by keeping whichever of 630 local disturbances lowered it, and relaxed its atoms and its period at a fixed area. The disorder of so small a cell leaves a built-in field of about 0.4 V/nm in the amorphous InGaZnO₄, in r²SCAN. It is one model of many possible local structures.", "method": "Plane-wave PAW DFT in our DFT code, with waves that fade out about a cutoff of 510 eV and end at 561, the one k-point (¼, ¼, ¼) and 0.01 eV of Gaussian smearing. The meta-GGA r²SCAN and the screened hybrid HSE06 each relaxed all the atoms, at a fixed lattice. The learned potential PET-MAD, which knows no charge, relaxed 48 starts of the bare defect and 46 with the passivant, and proposed their forms. Rough neutral single points, and then the relaxed states' orbitals, suggested which charges could be stable with the Fermi level between about 0.0 and 4.2 eV on HSE06's scale below. No charge past ±4 was tried, nor past ±2 in a cell that differs from the clean one only by an O atom or an added H. r²SCAN relaxed the likeliest forms, and any that were built by rule, with the charge +2, +1 or 0 when bare and +1 or 0 with the passivant. In each charge that the bare defect or the passivated one held, it also relaxed any new form among the lowest two that another learned potential found from those forms and 32 or more distortions. For the bare and the passivated defect that search had two rounds, whose starts and forms are counted together, repeats included. The second had more and other distortions, and handed up to twice as many forms to r²SCAN. HSE06 relaxed the lowest of them, and further starts. Each charge's lowest state was then solved again with a free spin and a search for lower electronic states. A charge counts only if it stays at the defect, and its periodic images are removed by this study's own solution of Komsa and Pasquarello's model for layered dielectrics. The single points are only of the charges that HSE06 holds. So small a cell can't show a shallow level. A layer's band edges are calculated apart, in the same functional on a k-mesh, and lined up by the potential at its inner atoms. They are the bulk material's, and lack a thin layer's confinement, though a monolayer's are those of the lone sheet. A crystal's have r²SCAN's shift from spin–orbit coupling, which nothing else has, and a glass's lie in the tails of its bands. No energy has vibrations or temperature.", "known_errors": "Against 10 measured activation energies of H₂'s reaction with dangling bonds and of the H's loss, with zero-point terms, HSE06 was 0.35 eV off on average (16% of their size). That missed our marks, but beat predicting no change between like cases. The others' mean misses were: HISS 0.36 eV (17%), r²SCAN 0.39 eV (18%). At the Si and Ge of a channel, its barriers counted from H₂ in the gas were on average 0.33 eV too low (21%), and its energies to free an H atom 0.48 eV too high (18%). Some of the measured barriers count from H₂ dissolved in the oxide, which could move that first error by 0.1 eV (6%) either way. Those are all in Si, SiGe, SiC or SiO₂, and no other material's, passivant's or step's energy was checked. r²SCAN's anharmonic X–H stretches were on average 2.6% from 12 measured ones, some of them on free surfaces. That failed our check, as it did no better between like cases than predicting no change. Against 10 measured levels of dangling bonds at Si and SiC under SiO₂, HSE06 was 0.58 eV off on average (28% of the gap). That failed our check, as it did no better between like cases than predicting no change. On Si its +1/0 levels were on average 0.31 eV too low (28%), and its 0/−1 levels 0.13 eV too high (12%). On SiC those of a C adatom over a second-layer C, which may not be the measured centre, were 2.01 eV too high (62%). Against 46 measured levels of main-group defects in bulk crystals, placed in the middle of such stacks' channels, HSE06 gave a value for 43, and was 0.13 eV off on average (7% of the gap). That missed our marks, but beat predicting no change between like cases. Against 24 measured levels of transition metals placed likewise, HSE06 was 0.18 eV off on average (13% of the gap). That passed our check. Against 9 measured levels in insulators, which are less surely assigned, HSE06 gave a value for 7, and was 0.54 eV off on average (8% of the insulator's calculated gap), mostly too low. That missed our marks, but beat predicting no change between like cases. Against 36 measured valence offsets at insulators, HSE06 was 0.73 eV off on average (36% of their size), mostly too low. That missed our marks, but beat predicting no change between like cases. HSE06's isotropic hyperfine couplings were a median of 22% from 9 measured ones. That missed our marks, but beat predicting no change between like cases. This stack's HSE06 barrier for holes from amorphous InGaZnO₄ into amorphous Al₂O₃, as a mean over its interfaces, is 1.21 eV (127%) under one laboratory's measurement, and has the opposite sign, so which side's band edge is the higher is probably wrong here. A 4×4 k-mesh moved r²SCAN's formation energies of seven defects by up to 0.03 eV (about 1%) in a stack on Si that is 12 Å wide, and a Si vacancy's by 0.18 eV (about 5%) in one of 11 Å. The search for forms had one round unless the method says two, and it can miss a lower one, above all in a glass. After one round, a harder search put some charge over 0.1 eV lower in r²SCAN in 18 of 70 random defects, by 0.55 eV on average (19% of those formation energies) and up to 1.3. After two, a third round did so in 8 of 50 others, by 0.47 eV on average (23% of those formation energies) and up to 1.0. A state with fewer than two unpaired electrons had our DFT code's light search for lower electronic states, and its standard one lowered none of 180 such states. In 139 defects, VASP's r²SCAN levels on the same structures differed by 0.02 eV on average (0.8% of the first layer's HSE06 gap). In 73 cases drawn at random, a wider search from another seed found a passivated form over 0.1 eV lower in r²SCAN for 21, by up to 3.44 eV (74% of its binding energy). In 69 cases, VASP's r²SCAN binding energy on the same structures differed by 0.03 eV on average (0.5%).", "notes": ["The lone interstitial: In HSE06's charge −1 it brings the new bonds In21–O72, In39–O117, Al150–F271, Al154–O199, Al162–O239 and Al183–F271.", "In HSE06 the valence band of amorphous Al₂O₃ reaches into the gap of amorphous InGaZnO₄, to 0.37 eV, so a level or a Fermi level under that lies in that band.", "Bare: No vacancy was annealed. An ionic glass can close up around an ionised one, so charge +2 may reach lower forms, which would raise its levels. In two bulk cells of amorphous IGZO, anneals gained 0.5 to 0.9 eV, though much of that may have been the glass's own ageing.", "Bare: The defect may have further levels in its own layer's wider gap, since a charge whose orbital lies in the bands of amorphous InGaZnO₄ can't be kept on it here.", "Bare: At a level outside the gap of amorphous InGaZnO₄, one of the two charges would in time give its carrier to those bands. It stays at the defect here, since this thin cell's gap is wider or its own atoms hold it.", "With the passivant: Other charges were tried only in r²SCAN, which gave none that HSE06 took up. This cell can't show a shallow level.", "With the passivant: The defect may have further levels in its own layer's wider gap, since a charge whose orbital lies in the bands of amorphous InGaZnO₄ can't be kept on it here."], "conventions": "Edges, levels and orbitals count from each functional's own valence edge of amorphous InGaZnO₄, where that layer comes nearest to the bare defect, though a lone interstitial inside that layer counts from the edge at its own place. A built-in field makes that edge vary with depth, which moves any energy that changes the charge. A binding energy is what it takes to remove the passivant, and a reaction energy is negative where passivation gives energy off. An energy at an edge or at mid-gap has the Fermi level there in amorphous InGaZnO₄, and each defect in its lowest held charge. Atoms keep their numbers in the clean stack, added ones follow those, and z runs across the layers. Each near atom is at its periodic image nearest the defect, so a bond may cross the cell's edge. An IAO charge is an atom's charge in our DFT code's intrinsic atomic orbitals.", "band_edges_eV": {"HSE06": {"amorphous InGaZnO₄": {"valence": 0.0, "conduction": 2.62}, "amorphous Al₂O₃": {"valence": 0.37, "conduction": 5.8}}, "HISS": {"amorphous InGaZnO₄": {"valence": 0.0, "conduction": 3.55}, "amorphous Al₂O₃": {"valence": 0.3, "conduction": 6.81}}, "TASK": {"amorphous InGaZnO₄": {"valence": 0.0, "conduction": 2.47}, "amorphous Al₂O₃": {"valence": 0.27, "conduction": 6.38}}, "r²SCAN": {"amorphous InGaZnO₄": {"valence": 0.0, "conduction": 1.51}, "amorphous Al₂O₃": {"valence": 0.34, "conduction": 4.71}}}, "binding_energy_eV": {"against a free F atom": {"at the valence edge": {"r²SCAN": 3.19}, "at mid-gap": {"HSE06": 3.3, "HISS": 3.34, "r²SCAN": 3.94}, "at the conduction edge": {"HSE06": 4.61, "HISS": 5.11, "r²SCAN": 4.7}}}, "reaction_energy_at_mid-gap_eV": {"exchanging atoms with F₂ molecules": {"HSE06": -2.52, "HISS": -2.69, "r²SCAN": -3.09}}, "effect on the gap of amorphous InGaZnO₄": {"bare, it has the charge +2 across the gap, as a fixed charge or an ionised donor; with the passivant, it has the charge +1 across the gap, as a fixed charge or an ionised donor": ["HSE06", "HISS", "r²SCAN"]}, "lowest_held_charges_as_the_Fermi_level_rises_through_that_gap": {"bare": {"HSE06": ["+2"], "HISS": ["+2"], "TASK": ["+2"], "r²SCAN": ["+2"]}, "passivated": {"HSE06": ["+1"], "HISS": ["+1"], "r²SCAN": ["+1"]}}, "charge_transition_levels_eV": {"bare": {"+2/0": {"HSE06": 4.33, "HISS": 5.06, "TASK": 3.71}}, "passivated": "No deep level was found."}, "agreement_of_the_functionals": {"spread_of_the_binding_energy_at_mid-gap": "0.64 eV, or 19% of HSE06's binding energy", "all_give_the_reaction_with_the_elements_one_sign": true, "all_give_one_effect_on_the_gap": true}, "bare_at_mid-gap_in_HSE06": [{"charge": "+2", "net_spin_moment_mu_B": 0, "atoms": [{"atom": "Al149", "bonds_angstrom": {"O105": 1.691, "O204": 1.701, "O130": 1.743, "O246": 1.783}, "bond_angles_degrees": [99.1, 103.8, 108.9, 110.0, 116.3, 117.5], "iao_charge": 1.3, "iao_charge_in_the_clean_stack": 1.29}, {"atom": "Al171", "bonds_angstrom": {"O229": 1.778, "O228": 1.795, "O210": 1.799, "O82": 1.887, "O205": 1.977}, "iao_charge": 1.3, "iao_charge_in_the_clean_stack": 1.25}, {"atom": "Al179", "bonds_angstrom": {"O112": 1.728, "O216": 1.764, "O62": 1.771, "O106": 1.802}, "bond_angles_degrees": [91.7, 100.5, 103.5, 111.2, 119.7, 130.3], "iao_charge": 1.29, "iao_charge_in_the_clean_stack": 1.26}, {"atom": "In40", "bonds_angstrom": {"O90": 2.032, "O78": 2.055, "O130": 2.088, "O103": 2.187, "O246": 2.339}, "iao_charge": 1.28, "iao_charge_in_the_clean_stack": 1.29}, {"atom": "O105", "bonds_angstrom": {"Al149": 1.691, "Al169": 1.736, "Al153": 1.912}, "bond_angles_degrees": [95.7, 117.6, 146.3], "iao_charge": -0.91, "iao_charge_in_the_clean_stack": -0.9}, {"atom": "Zn60", "bonds_angstrom": {"O95": 1.984, "O263": 2.023, "O140": 2.043, "O126": 2.121}, "bond_angles_degrees": [83.4, 96.0, 102.7, 104.0, 114.1, 142.2], "iao_charge": 1.52, "iao_charge_in_the_clean_stack": 1.52}, {"atom": "O129", "bonds_angstrom": {"Ga13": 1.972, "Ga10": 1.974, "Zn53": 2.141, "Ga18": 2.21}, "bond_angles_degrees": [80.0, 83.0, 86.8, 120.5, 141.8, 153.0], "iao_charge": -0.89, "iao_charge_in_the_clean_stack": -1.01}, {"atom": "O82", "bonds_angstrom": {"Al172": 1.869, "Al171": 1.887, "Al176": 1.97, "Al153": 2.084}, "bond_angles_degrees": [88.9, 89.3, 94.2, 97.7, 102.2, 171.6], "iao_charge": -0.88, "iao_charge_in_the_clean_stack": -0.87}], "distances_across_the_defect_angstrom": {"Al171–Al179": 4.13, "Al149–Al171": 4.35, "Al149–Al179": 4.98}, "new_bonds_angstrom": {"Ga18–O129": 2.21, "Zn60–O126": 2.12, "O82–Al176": 1.97, "O105–Al153": 1.91, "Al149–O246": 1.78}, "broken_bonds_angstrom": {"In40–O105": 3.51, "Zn60–O129": 2.97, "O82–Al149": 3.33, "Al156–O210": 2.45, "Al188–O229": 2.94}, "largest_move_of_a_host_atom_angstrom": {"within 5 Å": 1.38, "beyond": 0.7}, "included_correction_for_periodic_images_eV": 0.17}], "passivated_in_HSE06": [{"charge": "+1", "net_spin_moment_mu_B": 0, "atoms": [{"atom": "F271", "bonds_angstrom": {"Al171": 1.89, "Al179": 1.911}, "bond_angles_degrees": [135.3], "iao_charge": -0.5}, {"atom": "O82", "bonds_angstrom": {"Al172": 1.876, "Al153": 1.959, "Al171": 1.972, "Al176": 2.166}, "bond_angles_degrees": [85.5, 92.0, 92.2, 92.3, 96.5, 175.4], "iao_charge": -0.88, "iao_charge_in_the_clean_stack": -0.87}, {"atom": "Al149", "bonds_angstrom": {"O204": 1.692, "O105": 1.712, "O130": 1.745, "O246": 1.812}, "bond_angles_degrees": [93.4, 96.9, 97.6, 108.8, 110.0, 141.5], "iao_charge": 1.29, "iao_charge_in_the_clean_stack": 1.29}, {"atom": "Al188", "bonds_angstrom": {"O228": 1.804, "O107": 1.819, "O220": 1.841, "O200": 1.877, "O221": 1.892}, "iao_charge": 1.33, "iao_charge_in_the_clean_stack": 1.31}, {"atom": "O229", "bonds_angstrom": {"Al171": 1.826, "Al172": 1.955, "In25": 2.137}, "bond_angles_degrees": [94.0, 110.1, 127.6], "iao_charge": -0.85, "iao_charge_in_the_clean_stack": -0.84}], "new_bonds_angstrom": {"O82–Al176": 2.17, "Al149–O246": 1.81, "Al171–F271": 1.89, "Al179–F271": 1.91}, "broken_bonds_angstrom": {"O82–Al149": 3.09, "Al188–O229": 2.56}, "largest_move_of_a_host_atom_angstrom": {"within 5 Å": 1.26, "beyond": 0.24}, "included_correction_for_periodic_images_eV": 0.05, "near_atoms_angstrom": {"F271": [0.0, 0.0, 0.0], "Al171": [0.53, -0.34, 1.78], "Al179": [-1.67, 0.18, -0.91], "O106": [-1.55, -1.66, -1.09], "O62": [-1.9, 1.67, 0.09], "O210": [-0.42, 1.21, 2.25], "O229": [1.16, -1.99, 1.35], "O82": [2.35, 0.34, 1.47], "O112": [-1.12, 0.66, -2.51], "O205": [-1.25, -1.14, 2.29], "In25": [-0.07, -2.88, -0.16], "Al182": [-0.72, 2.56, 1.12], "O204": [2.78, -1.38, -0.63], "Al149": [2.78, 0.03, -1.57], "O105": [2.33, 1.68, -1.51], "In31": [-0.03, -0.97, -3.21], "Al154": [-2.04, 0.36, 2.69], "Al172": [3.01, -1.39, 1.18], "O130": [1.88, -0.26, -3.03], "O228": [0.93, -0.45, 3.62], "Al153": [4.13, 1.14, 1.25], "Al176": [2.78, 0.4, 3.59], "Al188": [1.56, -2.12, 3.88], "O221": [3.16, -1.39, 3.18], "O220": [0.01, -3.11, 3.81], "O246": [4.4, 0.26, -2.35], "O200": [2.53, -3.72, 3.95], "O107": [2.11, -2.02, 5.61]}}], "higher_forms_with_the_passivant": {"charge +1": {"HSE06": [{"eV_higher": 0.05, "net_spin_moment_mu_B": 0, "new_bonds_angstrom": {"Al149–F271": 1.86, "Al171–F271": 2.08, "Al179–F271": 2.18}, "broken_bonds_angstrom": {"Al188–O229": 2.54}}], "r²SCAN": [{"eV_higher": 0.04, "net_spin_moment_mu_B": 0, "new_bonds_angstrom": {"Al149–F271": 1.87, "Al171–F271": 2.08, "Al179–F271": 2.16}, "broken_bonds_angstrom": {"Al188–O229": 2.53}}, {"eV_higher": 0.12, "net_spin_moment_mu_B": 0, "new_bonds_angstrom": {"In39–O117": 2.42, "Al149–O246": 1.95, "Al171–F271": 1.86, "Al179–F271": 1.92}, "broken_bonds_angstrom": {"In39–O72": 3.03, "O82–Al171": 2.62}}]}}, "charges_tried_and_not_held_with_the_passivant": {"r²SCAN": {"0": "an electron lay in the stack's own empty states, wholly or in part"}}, "run_times": ["r²SCAN relaxation in our DFT code, 37 runs (269 to 271 atoms): 71 to 615 s each on 16 vCPUs (AMD EPYC).", "search of the defect's forms with the learned potential PET-MAD, 6 runs (269 to 271 atoms): 126 to 638 s each on 16 vCPUs (AMD EPYC, Intel Xeon).", "r²SCAN single point with a search for lower states in our DFT code, 4 runs (269 to 271 atoms): 120 to 151 s each on 16 vCPUs (AMD EPYC).", "r²SCAN rough single points on the proposed forms in our DFT code, 12 runs (269 to 271 atoms): 87 to 197 s each on 16 vCPUs (AMD EPYC).", "relaxations with a learned potential, and not DFT, 6 runs (269 to 271 atoms): 8 to 20 s each on one shared H100.", "HSE06 relaxation in our DFT code (270 atoms): 19 s on one H200.", "HSE06 single point with a search for lower states in our DFT code, 2 runs (269 to 270 atoms): 35 to 37 s each on one H200.", "HSE06 relaxation in our DFT code, 5 runs (269 to 271 atoms): 247 to 454 s each on 16 vCPUs (AMD EPYC).", "HSE06 relaxation in our DFT code (269 atoms): 723 s on 32 vCPUs (AMD EPYC).", "HSE06 single point with a search for lower states in our DFT code (269 atoms): 37 s on one H100.", "HISS single point with a search for lower states in our DFT code, 3 runs (269 to 270 atoms): 52 to 68 s each on one H200.", "HISS single point with a search for lower states in our DFT code (270 atoms): 63 s on one H100.", "TASK single point with a search for lower states in our DFT code, 3 runs (269 to 270 atoms): 129 to 177 s each on 16 vCPUs (AMD EPYC).", "HSE06 single point with a search for lower states in our DFT code, 2 runs (270 to 271 atoms): 598 to 622 s each on 32 vCPUs (AMD EPYC)."]}